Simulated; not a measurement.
{"material": "amorphous SiO₂/largely crystalline HfO₂ with an oxide layer of Sc, at 3.6×10¹⁴ cations/cm²", "family": "thinner and thicker dipole layers between amorphous silica and largely crystalline hafnia", "design": {"dopant": "Sc", "codopant": null, "share": 50, "cations": 4}, "added_cations_1e14_per_cm2": {"Sc": 3.63}, "method": "Learned potentials made this structure. NEP89 quenched the two films, and PET-MAD relaxed them, and then, with every mass set to 25 u, melted the middle of the stack at 5000 K, held it at 3200 K for 4.5 ps, cooled it to 1400 K in 9 ps and then to 100 K, and relaxed it. r²SCAN at 500 eV (PAW, Γ point, dipole correction) then relaxed it for up to 12 steps, towards 0.12 eV/Å. Atoms tagged 0 stayed where the potentials put them, and those tagged 2 moved as one body. The undoped stacks' and crystalline oxides' values were calculated beforehand in the DFT code, with the same PAW files. A threshold shift is the vacuum step of a blank, which is the same stack with a layer of HfO₂, less this stack's. The blank's layer has as many cations as this one. What HSE06 adds to the blank is taken from a blank with eight. No cell was tested for whether bonds still join the silica to the hafnia.", "check_against_measurements": "At this dose the method failed its check. With La, Al and Y, mean shifts from the blank were 0.165 V off, where predicting no shift gives 0.166, though the three came out in the measured order. From the stack with no layer, which wasn't the check's zero, they were 0.05 V off. The measured values were interpolated or scaled from other doses, and the other elements and quantities are unchecked at this one. Measured with Sc alone, in other stacks: −0.05 V for a whole film of its oxide, with fixed charge taken out (Adachi et al., ECS Transactions 11(4), 157, 2007).", "limits": "There is no silicon channel, gate metal or fixed charge, and the layer was put at the interface by hand. The potentials have no explicit long-range electrostatics. PET-MAD's energies favour large dipoles more than r²SCAN's do, so it probably exaggerates differences between layers. The slab's free faces can set its gap. The melt's height is fixed by an assumed volume for each oxide, which the added thickness mostly repeats.", "note": "This is one small glass. Its step scatters from glass to glass by 0.6 to 1.2 V, depending on the layer, so only the mean of many is a prediction. A state's shares are as the DFT code divides it among the atoms, and another division would give other shares.", "zero_of_the_shifts": "The blank only adds HfO₂ to HfO₂, which should shift nothing, yet its vacuum step lies 0.21 ± 0.05 V from that of the stack with no layer, for an unknown cause. So the zero of these shifts is unsure by about that much, and those from the blank were mostly more negative than the measured ones. This layer's mean shift is negative from the blank and positive from the stack with no layer, so the calculation doesn't show which way it moves a threshold.", "threshold_shift_of_all_cells_V": {"mean": -0.007, "standard_error": 0.067, "cells": 128, "mean_from_the_stack_with_no_layer": 0.206}, "r2SCAN": {"vacuum_step_hafnia_less_silica_eV": -2.096, "slab_gap_eV": 3.928, "highest_filled_state_shares": {"Si": 0.02, "O": 0.95, "Hf": 0.01, "Sc": 0.01}, "lowest_empty_state_shares": {"Si": 0.0, "O": 0.39, "Hf": 0.59, "Sc": 0.02}, "threshold_shift_V": -0.068, "largest_force_left_eV_per_angstrom": 0.104, "dopants": {"Sc": {"effective_coordination_number": 4.55, "oxygen_bond_angstrom": 2.056, "share_of_its_oxygens_on_Si": 0.31, "share_of_its_oxygens_on_Hf": 0.69}}, "Si_O_Si_bridges": 44, "oxygens_on_one_Si": 8, "O_O_bonds": 0}, "structure_from_the_learned_potentials": {"cell_angstrom": [10.5, 10.5, 27.0], "elements": "Si Si O O Si O Si O O O O O Si O O O Si O O O O Si O O Si O O O O O Si O O O O O O Si O O Si O O O Si O O O O O O Si O Si O O O Si O Si Si O Si Si Si Si Si O Si O Si O O O O Hf O Hf O O Hf O O Hf Hf Hf O Hf Hf O Hf O O O O O O O O Hf Hf O O O Hf Hf O Hf O O O O O Hf O O Hf Hf O O O Hf O O O O O Hf O O O Hf Hf O O O O Hf Hf Hf O O O O Sc O Sc Sc O Sc O O O O", "tags": "1110110010101001010011110011100110001110111001110010000001111010000001102221222211111211211112222121222122122211211222111121112111222122112121211111111111", "positions_angstrom": [[8.596, 8.532, 11.242], [0.02, 4.93, 11.105], [9.096, 7.911, 9.782], [8.092, 8.083, 7.511], [0.254, 2.956, 8.814], [6.576, 6.969, 14.609], [3.524, 4.917, 7.536], [3.116, 3.634, 6.592], [1.626, 1.822, 16.052], [4.098, 6.416, 5.045], [3.637, 4.822, 9.162], [0.769, 2.7, 5.615], [0.306, 9.863, 13.099], [2.774, 8.664, 6.015], [2.64, 6.227, 7.178], [7.494, 1.248, 9.512], [5.498, 5.743, 5.677], [0.486, 4.384, 9.587], [1.29, 6.825, 5.089], [4.812, 10.078, 5.609], [4.989, 9.61, 10.154], [4.486, 5.559, 10.358], [1.14, 5.734, 11.892], [5.054, 1.684, 8.923], [6.309, 0.128, 5.803], [5.06, 5.32, 7.183], [5.515, 7.833, 12.397], [4.038, 4.771, 11.736], [4.051, 7.153, 10.472], [6.863, 2.955, 7.246], [2.055, 2.389, 6.572], [6.025, 1.608, 11.751], [3.531, 9.48, 12.24], [10.346, 6.828, 7.43], [1.585, 2.335, 8.13], [8.13, 5.674, 8.524], [10.29, 0.172, 14.395], [7.252, 0.805, 11.091], [1.327, 0.402, 12.337], [6.619, 6.899, 5.621], [9.204, 2.594, 11.055], [10.163, 1.951, 9.912], [7.982, 7.436, 12.285], [3.594, 10.123, 8.044], [2.75, 7.057, 5.784], [9.069, 5.652, 10.878], [6.137, 5.4, 10.142], [3.009, 0.762, 10.3], [6.418, 1.572, 5.044], [9.166, 7.465, 5.189], [7.441, 9.688, 11.099], [3.431, 10.082, 6.437], [10.021, 4.987, 5.678], [7.791, 7.989, 5.903], [2.642, 0.963, 6.074], [6.151, 4.342, 5.07], [6.517, 0.387, 7.388], [4.567, 8.5, 11.279], [9.821, 9.26, 11.982], [4.228, 0.33, 9.337], [2.856, 0.557, 11.881], [9.66, 3.036, 7.599], [7.768, 5.092, 10.025], [9.029, 7.041, 8.35], [10.364, 6.546, 5.819], [6.956, 3.012, 5.613], [6.589, 1.735, 8.273], [8.534, 3.008, 5.216], [9.867, 3.431, 6.024], [1.63, 9.121, 16.107], [6.669, 6.77, 12.993], [7.341, 9.453, 5.35], [6.037, 7.3, 21.95], [8.429, 9.049, 19.943], [3.229, 0.299, 21.898], [5.465, 3.645, 16.388], [5.708, 2.05, 20.139], [9.846, 0.296, 20.428], [6.036, 0.3, 21.951], [3.18, 9.05, 19.941], [2.998, 8.85, 14.417], [8.56, 1.41, 11.898], [4.413, 3.811, 18.304], [2.737, 1.939, 17.894], [0.524, 3.689, 16.12], [7.181, 9.049, 21.528], [9.669, 7.304, 18.308], [8.183, 2.07, 17.728], [4.595, 7.3, 20.424], [10.124, 3.575, 11.954], [2.879, 8.96, 17.817], [9.603, 2.168, 16.26], [6.536, 5.172, 12.747], [5.708, 5.549, 20.138], [3.179, 2.051, 19.941], [0.787, 0.296, 21.954], [3.179, 5.553, 19.942], [4.82, 3.448, 14.43], [8.477, 3.8, 21.902], [8.601, 5.519, 17.845], [1.932, 5.547, 21.529], [6.036, 3.801, 21.952], [0.457, 9.048, 20.141], [3.279, 6.941, 14.143], [7.182, 5.549, 21.529], [1.932, 2.047, 21.528], [1.784, 4.05, 14.596], [7.181, 2.048, 21.529], [0.787, 3.798, 21.956], [3.228, 3.799, 21.897], [6.65, 9.208, 16.29], [4.374, 7.306, 18.34], [8.429, 2.05, 19.944], [5.713, 7.336, 16.311], [4.146, 8.668, 16.246], [3.229, 7.3, 21.9], [9.845, 7.297, 20.429], [4.596, 3.8, 20.424], [4.242, 0.196, 18.185], [10.002, 5.531, 16.271], [9.58, 3.758, 18.329], [3.253, 5.566, 17.883], [0.457, 5.547, 20.142], [4.134, 2.114, 16.498], [4.628, 5.546, 16.376], [7.219, 7.09, 17.622], [0.456, 2.048, 20.144], [5.439, 0.299, 16.501], [1.894, 7.077, 17.655], [1.691, 0.222, 18.035], [0.789, 7.297, 21.953], [1.934, 9.046, 21.528], [9.845, 3.797, 20.43], [9.486, 9.029, 16.382], [8.478, 7.3, 21.903], [8.478, 0.298, 21.901], [4.013, 0.206, 14.846], [8.089, 9.134, 17.806], [4.596, 0.301, 20.426], [0.186, 0.272, 16.362], [5.707, 9.05, 20.138], [9.499, 0.368, 18.17], [8.429, 5.551, 19.944], [7.0, 0.369, 18.094], [3.198, 2.128, 14.598], [7.989, 3.514, 10.343], [2.568, 5.382, 13.189], [0.242, 7.481, 16.556], [1.199, 8.623, 13.631], [5.456, 3.429, 12.524], [3.447, 1.842, 12.654], [6.663, 1.928, 16.208], [7.208, 4.119, 17.342], [1.881, 3.926, 17.597]]}, "structure_after_r2SCAN": {"cell_angstrom": [10.5, 10.5, 27.0], "elements": "Si Si O O Si O Si O O O O O Si O O O Si O O O O Si O O Si O O O O O Si O O O O O O Si O O Si O O O Si O O O O O O Si O Si O O O Si O Si Si O Si Si Si Si Si O Si O Si O O O O Hf O Hf O O Hf O O Hf Hf Hf O Hf Hf O Hf O O O O O O O O Hf Hf O O O Hf Hf O Hf O O O O O Hf O O Hf Hf O O O Hf O O O O O Hf O O O Hf Hf O O O O Hf Hf Hf O O O O Sc O Sc Sc O Sc O O O O", "tags": "1110110010101001010011110011100110001110111001110010000001111010000001102221222211111211211112222121222122122211211222111121112111222122112121211111111111", "positions_angstrom": [[8.674, 8.511, 11.201], [0.032, 4.895, 11.091], [9.149, 7.881, 9.762], [8.092, 8.083, 7.511], [0.254, 2.936, 8.804], [6.674, 6.802, 14.492], [3.524, 4.917, 7.536], [3.116, 3.634, 6.592], [1.791, 1.602, 15.915], [4.098, 6.416, 5.045], [3.626, 4.777, 9.151], [0.769, 2.7, 5.615], [0.424, 9.734, 13.004], [2.774, 8.664, 6.015], [2.64, 6.227, 7.178], [7.531, 1.228, 9.481], [5.498, 5.743, 5.677], [0.49, 4.357, 9.582], [1.29, 6.825, 5.089], [4.812, 10.078, 5.609], [5.076, 9.576, 10.078], [4.516, 5.516, 10.301], [1.172, 5.673, 11.874], [5.068, 1.689, 8.934], [6.309, 0.128, 5.803], [5.06, 5.32, 7.183], [5.612, 7.754, 12.292], [4.12, 4.716, 11.684], [4.097, 7.112, 10.397], [6.863, 2.955, 7.246], [2.055, 2.389, 6.572], [6.051, 1.507, 11.692], [3.63, 9.401, 12.144], [10.346, 6.828, 7.43], [1.585, 2.335, 8.13], [8.13, 5.674, 8.524], [10.365, -0.02, 14.306], [7.306, 0.752, 11.046], [1.456, 0.327, 12.353], [6.619, 6.899, 5.621], [9.218, 2.565, 11.044], [10.176, 1.923, 9.904], [8.099, 7.436, 12.28], [3.594, 10.123, 8.044], [2.75, 7.057, 5.784], [9.085, 5.619, 10.865], [6.147, 5.353, 10.073], [3.03, 0.688, 10.248], [6.418, 1.572, 5.044], [9.166, 7.465, 5.189], [7.508, 9.644, 11.064], [3.431, 10.082, 6.437], [10.021, 4.987, 5.678], [7.791, 7.989, 5.903], [2.642, 0.963, 6.074], [6.151, 4.342, 5.07], [6.517, 0.387, 7.388], [4.662, 8.442, 11.179], [9.942, 9.245, 11.845], [4.276, 0.305, 9.307], [2.953, 0.483, 11.821], [9.66, 3.036, 7.599], [7.786, 5.061, 10.009], [9.029, 7.041, 8.35], [10.364, 6.546, 5.819], [6.956, 3.012, 5.613], [6.589, 1.735, 8.273], [8.534, 3.008, 5.216], [9.867, 3.431, 6.024], [1.787, 8.92, 15.947], [6.776, 6.696, 12.881], [7.341, 9.453, 5.35], [6.234, 7.062, 21.758], [8.627, 8.811, 19.751], [3.427, 0.061, 21.705], [5.655, 3.434, 16.228], [5.905, 1.812, 19.947], [10.044, 0.058, 20.236], [6.234, 0.062, 21.758], [3.377, 8.813, 19.748], [3.123, 8.681, 14.253], [8.579, 1.377, 11.883], [4.615, 3.591, 18.131], [2.926, 1.71, 17.722], [0.669, 3.459, 16.006], [7.378, 8.811, 21.335], [9.876, 7.058, 18.123], [8.343, 1.854, 17.542], [4.792, 7.062, 20.231], [10.13, 3.545, 11.95], [3.051, 8.741, 17.638], [9.763, 1.936, 16.105], [6.695, 5.108, 12.574], [5.905, 5.311, 19.946], [3.376, 1.813, 19.749], [0.985, 0.058, 21.761], [3.376, 5.315, 19.749], [5.006, 3.296, 14.284], [8.675, 3.562, 21.71], [8.791, 5.299, 17.658], [2.13, 5.309, 21.336], [6.234, 3.563, 21.76], [0.655, 8.81, 19.948], [3.37, 6.769, 14.041], [7.379, 5.311, 21.336], [2.13, 1.809, 21.336], [1.948, 3.863, 14.509], [7.379, 1.81, 21.336], [0.984, 3.56, 21.764], [3.425, 3.561, 21.704], [6.808, 8.981, 16.154], [4.56, 7.08, 18.15], [8.626, 1.813, 19.752], [5.848, 7.134, 16.208], [4.313, 8.496, 16.069], [3.426, 7.062, 21.707], [10.042, 7.059, 20.236], [4.793, 3.562, 20.232], [4.429, -0.023, 17.997], [10.176, 5.306, 16.085], [9.8, 3.539, 18.13], [3.419, 5.327, 17.698], [0.654, 5.309, 19.949], [4.319, 1.919, 16.333], [4.794, 5.323, 16.212], [7.406, 6.858, 17.458], [0.654, 1.81, 19.951], [5.605, 0.085, 16.296], [2.084, 6.848, 17.439], [1.877, -0.01, 17.897], [0.986, 7.059, 21.761], [2.131, 8.808, 21.335], [10.042, 3.559, 20.237], [9.66, 8.79, 16.227], [8.675, 7.062, 21.711], [8.676, 0.06, 21.709], [4.148, 0.037, 14.682], [8.261, 8.904, 17.629], [4.794, 0.063, 20.233], [0.349, 0.049, 16.233], [5.904, 8.812, 19.945], [9.68, 0.132, 18.014], [8.626, 5.314, 19.751], [7.184, 0.158, 17.908], [3.351, 1.992, 14.471], [7.993, 3.484, 10.344], [2.639, 5.222, 13.091], [0.42, 7.246, 16.346], [1.315, 8.47, 13.474], [5.599, 3.379, 12.384], [3.55, 1.786, 12.539], [6.831, 1.71, 16.024], [7.41, 3.879, 17.182], [2.07, 3.698, 17.454]]}, "run_times": ["melt and quench of 2 cells with the learned potential PET-MAD, 64 runs (154 atoms): 1,883 to 4,346 s each on 4 vCPUs (AMD EPYC, Intel Xeon).", "r²SCAN relaxation, 128 runs (154 atoms): 101 to 874 s each on 16 vCPUs (AMD EPYC, Intel Xeon).", "HSE06 single point, 4 runs (154 atoms): 328 to 434 s each on 16 vCPUs (AMD EPYC)."]}